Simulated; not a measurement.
{"formula": "CsAuSe", "space_group": "Cmcm", "property": "spin–orbit splittings at the band edges", "method": {"name": "r²SCAN with spin–orbit coupling", "program": "dft", "known_error": "In our tests on 11 semiconductors with no atom heavier than tellurium, r²SCAN's split-off energies were typically 5% under the measured ones (in Carrier and Wei, arXiv:cond-mat/0403409), while its gaps are usually too narrow, and its spin splittings have had only one test against measurement (Sakano et al., arXiv:1205.3005)."}, "notes": ["The bands, and so the gap, were made self-consistent with spin–orbit coupling, with no atom moved.", "The crystal has an inversion, which with time reversal keeps every level twofold, so no band's spins are split.", "Coordinates of k are in the reciprocal axes of the conventional cell.", "The remaining notes are on the crystal's structure and ground state.", "The gap in r²SCAN+rVV10 is typically 20 to 30% too narrow, by our tests."], "caution": "The crystal's structure or ground state is in some doubt; see the notes after the results.", "structure": {"cell": {"a": 7.096, "b": 8.64, "c": 6.822}, "sites": [["Cs", "4c", 0, 0.3722, 0.25], ["Au", "4a", 0, 0, 0], ["Se", "4c", 0, 0.7991, 0.25]], "relaxed_in": "r²SCAN+rVV10", "starting_structure": "a calculated one from the Open Quantum Materials Database"}, "values": {"r²SCAN_gap_without_the_coupling_eV": 2.08, "r²SCAN_gap_with_the_coupling_eV": 1.97, "valence_top_at": "zone-boundary point k = (0, 1, 0)", "conduction_bottom_at": "near k = (0, 0.12, 0)", "valence_spin_splitting_meV": 0, "valence_spin_splitting_coefficient_α_eV_Å": 0, "conduction_spin_splitting_meV": 0, "conduction_spin_splitting_coefficient_α_eV_Å": 0}, "ground_state": {"method": "r²SCAN+rVV10", "program": "dft", "energy_above_hull_meV_per_atom": 0, "magnetic_order": "none"}, "notes_on_the_results": {"notes": ["Without the coupling, neither edge is a threefold level that lies clear of the other bands, so no split-off energy is given.", "The remaining notes are on the crystal's structure and ground state.", "The crystal's relaxation began in space group P2_1/m with 6 atoms in the primitive cell, and ended within 0.03 Å of the higher symmetry of space group Cmcm.", "Learned potentials relaxed some other structures of this formula and put them higher, and DFT didn't calculate them, so one may still be lower."]}, "run_times": {"this_property": ["r²SCAN single point, 2 runs (6 atoms): 14 s (48 k-points) and 31 s (192 k-points) on 4 vCPUs (Intel Xeon).", "r²SCAN single point with band energies, 2 runs (6 atoms, 48 k-points): 14 s (bands at 16 k-points) and 30 s (bands at 111 k-points) on 4 vCPUs (Intel Xeon).", "r²SCAN+SOC single point with band energies (6 atoms, 48 k-points, with a search for the band edges over many further k-points): 18 s on 16 vCPUs (Intel Xeon).", "Together these used 11 vCPU-minutes."]}}